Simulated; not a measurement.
{"formula": "CoPdTe4", "space_group": "P2/m", "property": "relaxed structure and formation energy", "method": {"name": "r²SCAN+rVV10", "program": "dft", "known_error": "On layered crystals in our tests, it missed measured formation enthalpies by 0.08 eV per atom and volumes by 1.9% on average. Its competing phases and elements may have used any of our builds. Put on one zero, their energies agreed within 0.13 meV per atom in nine of ten, but about one magnetic run in fifty ended in another state."}, "notes": ["A learned potential took the relaxation's first steps, and DFT finished it. No distortion of lower symmetry was looked for, except any that an order of spins or orbitals brings, so the crystal may be unstable against one.", "The values with spin–orbit coupling rest on a further run, with no atom moved. All the others leave it out.", "The hull is built from a list of measured and predicted phases of these elements, in the same method. Most of those were relaxed by a learned potential and then loosely by DFT, which in a few left the potential's cell as it was.", "In our tests the cohesive energies of 22 transition metals missed by 0.4 eV per atom on average, and a compound carries its elements' errors in proportion.", "The states at the Fermi level are averaged over about 0.1 eV.", "A label such as Te1 counts that element's sites, in the structure's order.", "Our list of phases has no other structure of this formula, so none was compared."], "structure": {"cell": {"a": 5.3, "b": 3.891, "c": 6.853, "beta": 91.18}, "sites": [["Co", "1a", 0, 0, 0], ["Pd", "1f", 0, 0.5, 0.5], ["Te", "2m", 0.2508, 0, 0.3189], ["Te", "2n", 0.2475, 0.5, 0.8524]], "relaxed_in": "r²SCAN+rVV10", "before_relaxation": {"source": "a calculated one from the Alexandria database", "space_group": "P2/m", "cell": {"a": 5.334, "b": 3.921, "c": 6.941, "beta": 90.93}, "sites": [["Co", "1a", 0, 0, 0], ["Pd", "1f", 0, 0.5, 0.5], ["Te", "2m", 0.2498, 0, 0.3156], ["Te", "2n", 0.2462, 0.5, 0.8529]]}}, "values": {"formation_energy_eV_per_atom": -0.265, "energy_above_hull_meV_per_atom": 8, "cohesive_energy_eV_per_atom": 3.51, "band_gap_eV": 0.0, "states_at_fermi_level_per_eV_per_atom": 0.34, "unenhanced_sommerfeld_coefficient_mJ_per_K2_per_mol_of_atoms": 0.81, "density_g_per_cm3": 7.94, "volume_Å3_per_atom": 23.55, "magnetic_order": "none", "formation_energy_with_spin_orbit_eV_per_atom": -0.262, "band_gap_with_spin_orbit_eV": 0.0, "states_at_fermi_level_with_spin_orbit_per_eV_per_atom": 0.33, "dimensions_of_bonding": 2, "is_polar": false, "nearest_neighbours_Å": {"Co–Te": 2.53, "Pd–Te": 2.68}, "neighbours": {"Co": "6 Te (2 at 2.53 and 4 at 2.57 Å) [CoTe₆ octahedron, angles 81 to 99°]", "Pd": "6 Te (4 at 2.68 and 2 at 2.72 Å) [PdTe₆ octahedron, angles 80 to 100°]", "Te1": "1 Co at 2.53 Å and 2 Pd at 2.68 Å", "Te2": "2 Co at 2.57 Å and 1 Pd at 2.72 Å"}, "shortest_distances_of_other_pairs_Å": {"Co–Co": 3.89, "Pd–Pd": 3.89, "Co–Pd": 3.94}, "lowest_mixture_of_other_formulas": [{"formula": "CoPd2Te6", "space_group": "P-31m", "share_of_atoms": 0.75, "formation_energy_eV_per_atom": -0.3, "structure_is_by_analogy": true}, {"formula": "CoTe2", "space_group": "Pnnm", "share_of_atoms": 0.25, "formation_energy_eV_per_atom": -0.192, "structure_is_from": "the Materials Project"}], "energy_above_that_mixture_meV_per_atom": 8}, "notes_on_the_results": {"notes": ["Through its 6 Te, Co shares edges with 2 Co and 4 Pd. Through its 6 Te, Pd shares edges with 4 Co and 2 Pd.", "The strongest bonds, judged by their lengths, form layers, and the shortest contact between those is Te–Te at 3.32 Å.", "The formation energy is relative to ferromagnetic fcc Co (lower in r²SCAN+rVV10 than its usual form), fcc Pd (ferromagnetic in r²SCAN+rVV10, unlike the real metal; the moments lower that metal by about 10 meV per Pd atom) and trigonal Te.", "The relaxed crystal is itself among the listed phases, one built by analogy with a form of NiCoTe₄.", "No lower state came from starting with parallel or opposed spins."]}, "run_times": {"relaxation_and_ground_state": ["The learned potential PET-OMat, first guess at the structure, which DFT may not use (6 atoms): 9 s on 4 vCPUs (AMD EPYC).", "r²SCAN+rVV10 single point, 10 runs (6 atoms): from 10 s (224 k-points, light settings) to 25 s (200 k-points, spin-polarised, light settings) on 4 vCPUs (AMD EPYC), summing to 2.8 min.", "r²SCAN+rVV10 single point, 10 runs (spin-polarised, light settings): from 9 s (6 atoms, 210 k-points) to 20 s (12 atoms, 105 k-points) on 16 vCPUs (AMD EPYC), summing to 2.4 min.", "r²SCAN+rVV10 relaxation, 2 runs (6 atoms): 15 s (280 k-points, 8 steps) and 24 s (630 k-points, 6 steps) on 16 vCPUs (AMD EPYC).", "r²SCAN+rVV10 single point with band energies (6 atoms, 300 k-points, bands at 420 k-points): 12 s on 16 vCPUs (AMD EPYC).", "r²SCAN+rVV10 single point with density of states (6 atoms, 144 k-points, 1,152-point k-mesh for the density of states): 10 s on 16 vCPUs (AMD EPYC).", "r²SCAN+rVV10+SOC single point with density of states (6 atoms, 144 k-points, 1,152-point k-mesh for the density of states): 29 s on 16 vCPUs (AMD EPYC).", "Together these used 74 vCPU-minutes."]}}